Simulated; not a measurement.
{"material": "MoIr on GaSb(001)", "family": "metallic compounds on III–V and II–VI semiconductors", "design": {"semiconductor": "GaSb", "face": "(001)", "contact": "MoIr"}, "name": "MoIr on GaSb(001)", "semiconductor": "GaSb", "semiconductor_face": "(001)", "contact": "MoIr", "contact_structure": "relaxed from COD 1523679", "contact_space_group": "Pmma", "spin": "none, so any magnetic order is left out", "terminating_element": null, "segregated_element": null, "method": "Periodic cells of alternating semiconductor and contact, each with two interfaces and its own orientation of the contact, which takes the strain. The learned potential PET-MAD chose each cell's endings and arrangement. Our DFT code then relaxed all but the semiconductor's middle in r²SCAN (PAW, 480 eV). A barrier joins r²SCAN's Fermi level to the bulk's HSE06 band edges through the electrostatic potential in that middle, with spin–orbit coupling in the valence edge. It and the interface energy are means of the cell's two interfaces. The interface energy is against the bulk semiconductor and the strained contact, whose strain energy is the learned potential's, at the chemical potentials given, which are in the middle of any range that is left free, and against the pure element for any added atoms. That with no reservoir has each cell at the potentials that favour it least, of those that the two crystals allow. A relaxation has settled once its forces are under 0.12 eV/Å and the next step promises under 0.03 eV, or once they are under 0.35 eV/Å and two steps have gained under 0.03 eV.", "check_against_measurements": {"summary": "This method failed its comparison with measurements on such contacts. Against 47 published barriers of cleanly laid contacts on III–V crystals, nearly all pure metals and two on an antimony-covered face, it was 0.30 eV off (root mean square), and 0.19 eV too low on average. The difference between two contacts on one crystal was 0.22 eV off, which is worse than the 0.17 eV of predicting none, though the difference between two semiconductors under one metal did beat that. These compounds, the ordered alloys and interface energies are unchecked. So these values are this method's, and aren't known to be a real contact's.", "properties": {}}, "notes": ["with one cell, the barrier is that of the arrangement found, and another search could give a different one", "every interface is clean and at 0 K; the search lets the outer 3 to 4 Å of each crystal mix, which for a reactive metal can take up most or all of the contact, as that may be only 11 Å thick", "the search is short and can miss the lowest arrangement, and the barriers have no image lowering or band bending", "the k-mesh is shifted to leave out the zone's centre, so states at a band's very edge aren't sampled; a negative barrier means that the Fermi level lies in the band, and its size is rough", "VASP supplied the band edges' small steps from the k-mesh to the true extrema, and the spin–orbit shift"], "electron_barrier_eV": 0.43, "hole_barrier_eV": 0.11, "hse06_band_gap_eV": 0.54, "interface_energy_J_per_m2": 0.6, "interface_energy_with_no_reservoir_J_per_m2": 1.25, "values_are": "means over the cells", "cells_without_a_result": 0, "barrier_standard_error_eV": 0.14, "barrier_standard_error_is": "from the 0.14 eV by which such a contact's cells usually scatter", "chemical_potentials_against_the_elements_eV": {"Ga": -0.23, "Sb": -0.23, "Mo": -0.34, "Ir": -0.34}, "cells": [{"contact_face": "(001)", "contact_strains_percent": [4.8, -2.2], "area_angstrom2": 75.2, "formula": "Ga39Ir37Mo24Sb32", "electron_barrier_eV": 0.43, "hole_barrier_eV": 0.11, "interface_energy_J_per_m2": 0.6, "rough_electron_barriers_at_the_semiconductors_upper_and_lower_faces_from_the_field_in_its_middle_eV": [0.54, 0.32], "k_mesh": [4, 4, 1], "largest_force_eV_per_angstrom": 0.116, "relaxation_settled": true, "thickest_mixed_layer_angstrom": 0.4, "contact_atoms": 61, "contact_atoms_over_3.6_angstrom_from_the_semiconductors": 26, "structure_from_the_learned_potential": {"lattice_angstrom": [[8.672, 0.0, 0.0], [0.0, 8.672, 0.0], [2.782, 4.329, 37.781]], "species": ["Mo", "Mo", "Mo", "Mo", "Mo", "Mo", "Ir", "Ir", "Ir", "Ir", "Ir", "Ir", "Ir", "Ir", "Ir", "Ir", "Ir", "Ir", "Ga", "Ga", "Ga", "Ga", "Ga", "Ir", "Sb", "Sb", "Sb", "Sb", "Ga", "Ga", "Ga", "Ga", "Sb", "Sb", "Sb", "Sb", "Ga", "Ga", "Ga", "Ga", "Sb", "Sb", "Sb", "Sb", "Ga", "Ga", "Ga", "Ga", "Sb", "Sb", "Sb", "Sb", "Ga", "Ga", "Ga", "Ga", "Sb", "Sb", "Sb", "Sb", "Ga", "Ga", "Ga", "Ga", "Sb", "Sb", "Sb", "Sb", "Ga", "Ga", "Ga", "Ga", "Sb", "Sb", "Sb", "Sb", "Ga", "Ga", "Ga", "Ga", "Sb", "Sb", "Ga", "Ga", "Sb", "Sb", "Ga", "Ga", "Ir", "Ir", "Ga", "Ga", "Ir", "Ir", "Ir", "Ir", "Ir", "Ir", "Ir", "Ir", "Ir", "Ir", "Mo", "Mo", "Mo", "Mo", "Mo", "Mo", "Mo", "Mo", "Mo", "Mo", "Mo", "Mo", "Ir", "Ir", "Ir", "Ir", "Ir", "Ir", "Ir", "Ir", "Ir", "Ir", "Ir", "Ir", "Mo", "Mo", "Mo", "Mo", "Mo", "Mo"], "cartesian_positions_angstrom": [[6.499, 0.008, -15.053], [6.497, 4.33, -15.052], [3.595, 8.648, -15.012], [0.725, 8.647, -15.015], [3.593, 4.362, -15.011], [0.726, 4.363, -15.013], [5.029, 2.17, -14.418], [7.968, 2.17, -14.417], [2.16, 2.168, -14.361], [5.113, 6.506, -14.31], [7.88, 6.506, -14.305], [2.16, 6.506, -14.289], [5.09, 4.269, -12.615], [5.093, 0.075, -12.614], [7.902, 0.074, -12.612], [7.903, 4.268, -12.612], [2.161, 4.33, -12.441], [2.162, 0.006, -12.441], [6.497, 2.174, -12.237], [0.561, 6.508, -12.177], [3.76, 6.507, -12.179], [3.601, 2.171, -12.168], [0.721, 2.17, -12.167], [6.495, 6.509, -11.842], [6.503, 4.543, -10.167], [6.503, 8.478, -10.168], [2.163, 8.103, -9.904], [2.168, 4.912, -9.904], [4.362, 4.381, -8.465], [8.645, 4.385, -8.465], [8.641, 8.627, -8.465], [4.359, 8.628, -8.469], [4.375, 6.506, -6.861], [4.341, 2.168, -6.971], [-0.038, 6.506, -6.859], [-0.005, 2.17, -6.972], [6.504, 2.168, -5.366], [6.504, 6.504, -5.366], [2.168, 2.168, -5.366], [2.168, 6.504, -5.366], [6.504, 4.336, -3.833], [6.504, 8.672, -3.833], [2.168, 4.336, -3.833], [2.168, 8.672, -3.833], [0.0, 0.0, -2.3], [0.0, 4.336, -2.3], [4.336, 0.0, -2.3], [4.336, 4.336, -2.3], [0.0, 2.168, -0.766], [0.0, 6.504, -0.766], [4.336, 2.168, -0.766], [4.336, 6.504, -0.766], [2.168, 6.504, 0.766], [2.168, 2.168, 0.766], [6.504, 6.504, 0.766], [6.504, 2.168, 0.766], [2.168, 8.672, 2.3], [2.168, 4.336, 2.3], [6.504, 8.672, 2.3], [6.504, 4.336, 2.3], [4.336, 4.336, 3.833], [4.336, 0.0, 3.833], [0.0, 4.336, 3.833], [0.0, 0.0, 3.833], [4.336, 6.504, 5.366], [4.336, 2.168, 5.366], [0.0, 6.504, 5.366], [0.0, 2.168, 5.366], [6.497, 2.167, 6.97], [6.497, 6.503, 6.97], [2.171, 2.166, 6.85], [2.171, 6.502, 6.85], [2.257, 4.334, 8.339], [2.257, -0.002, 8.339], [6.454, 8.67, 8.57], [6.454, 4.334, 8.57], [0.115, 4.33, 9.854], [0.115, 8.666, 9.854], [4.235, 4.327, 10.162], [4.235, 8.664, 10.162], [0.435, 6.498, 11.389], [0.435, 2.162, 11.39], [3.81, 6.497, 11.492], [3.811, 2.16, 11.493], [6.351, 8.668, 12.989], [6.351, 4.331, 12.99], [3.443, 8.667, 13.426], [3.443, 4.331, 13.426], [2.07, 2.16, 13.518], [2.07, 6.496, 13.517], [0.638, 4.332, 13.572], [0.638, 8.668, 13.572], [7.842, 6.502, 13.774], [7.842, 2.166, 13.774], [4.92, 6.501, 13.844], [4.919, 2.165, 13.844], [4.961, 4.332, 15.59], [4.961, 8.669, 15.59], [7.791, 4.332, 15.593], [7.791, 8.669, 15.593], [2.074, 8.668, 15.608], [2.074, 4.332, 15.608], [0.576, 6.499, 16.287], [0.576, 2.163, 16.289], [3.524, 6.498, 16.296], [3.522, 2.162, 16.299], [6.401, 6.499, 16.313], [6.402, 2.163, 16.316], [0.588, 4.33, 17.916], [0.588, 8.667, 17.916], [6.378, 4.33, 17.934], [6.378, 8.668, 17.934], [3.516, 4.329, 17.924], [3.516, 8.668, 17.924], [2.047, 2.164, 18.67], [2.049, 6.5, 18.662], [7.837, 2.163, 18.682], [7.835, 6.5, 18.674], [4.934, 2.163, 18.69], [4.934, 6.499, 18.678], [2.054, 4.329, 20.351], [2.054, 8.669, 20.351], [7.829, 4.329, 20.357], [7.829, 8.669, 20.357], [4.942, 4.33, 20.365], [4.942, 8.668, 20.365], [0.611, 2.163, 21.115], [0.611, 6.499, 21.089], [6.387, 2.163, 21.13], [6.382, 6.5, 21.11], [3.498, 2.162, 21.128], [3.503, 6.499, 21.107]]}, "structure_relaxed_in_r2scan": {"lattice_angstrom": [[8.672, 0.0, 0.0], [0.0, 8.672, 0.0], [2.79, 4.328, 37.729]], "species": ["Mo", "Mo", "Mo", "Mo", "Mo", "Mo", "Ir", "Ir", "Ir", "Ir", "Ir", "Ir", "Ir", "Ir", "Ir", "Ir", "Ir", "Ir", "Ga", "Ga", "Ga", "Ga", "Ga", "Ir", "Sb", "Sb", "Sb", "Sb", "Ga", "Ga", "Ga", "Ga", "Sb", "Sb", "Sb", "Sb", "Ga", "Ga", "Ga", "Ga", "Sb", "Sb", "Sb", "Sb", "Ga", "Ga", "Ga", "Ga", "Sb", "Sb", "Sb", "Sb", "Ga", "Ga", "Ga", "Ga", "Sb", "Sb", "Sb", "Sb", "Ga", "Ga", "Ga", "Ga", "Sb", "Sb", "Sb", "Sb", "Ga", "Ga", "Ga", "Ga", "Sb", "Sb", "Sb", "Sb", "Ga", "Ga", "Ga", "Ga", "Sb", "Sb", "Ga", "Ga", "Sb", "Sb", "Ga", "Ga", "Ir", "Ir", "Ga", "Ga", "Ir", "Ir", "Ir", "Ir", "Ir", "Ir", "Ir", "Ir", "Ir", "Ir", "Mo", "Mo", "Mo", "Mo", "Mo", "Mo", "Mo", "Mo", "Mo", "Mo", "Mo", "Mo", "Ir", "Ir", "Ir", "Ir", "Ir", "Ir", "Ir", "Ir", "Ir", "Ir", "Ir", "Ir", "Mo", "Mo", "Mo", "Mo", "Mo", "Mo"], "cartesian_positions_angstrom": [[6.508, 0.019, -15.015], [6.507, 4.33, -15.014], [3.606, 8.656, -14.951], [0.722, 8.654, -14.953], [3.605, 4.365, -14.951], [0.723, 4.367, -14.952], [5.038, 2.174, -14.414], [7.966, 2.175, -14.416], [2.166, 2.174, -14.38], [5.099, 6.511, -14.301], [7.907, 6.51, -14.299], [2.164, 6.511, -14.311], [5.102, 4.282, -12.62], [5.102, 0.066, -12.62], [7.902, 0.068, -12.619], [7.902, 4.28, -12.618], [2.166, 4.34, -12.469], [2.166, 0.009, -12.468], [6.502, 2.174, -12.224], [0.574, 6.511, -12.141], [3.757, 6.51, -12.143], [3.588, 2.174, -12.177], [0.744, 2.174, -12.18], [6.505, 6.51, -11.866], [6.502, 4.542, -10.168], [6.501, 8.478, -10.167], [2.166, 8.064, -9.908], [2.166, 4.953, -9.908], [4.36, 4.385, -8.476], [8.644, 4.386, -8.476], [8.643, 8.629, -8.475], [4.36, 8.629, -8.475], [4.377, 6.506, -6.87], [4.332, 2.17, -6.969], [-0.042, 6.506, -6.87], [0.004, 2.171, -6.969], [6.504, 2.168, -5.366], [6.504, 6.504, -5.366], [2.168, 2.168, -5.366], [2.168, 6.504, -5.366], [6.504, 4.336, -3.833], [6.504, 8.672, -3.833], [2.168, 4.336, -3.833], [2.168, 8.672, -3.833], [0.0, 0.0, -2.3], [0.0, 4.336, -2.3], [4.336, 0.0, -2.3], [4.336, 4.336, -2.3], [0.0, 2.168, -0.766], [0.0, 6.504, -0.766], [4.336, 2.168, -0.766], [4.336, 6.504, -0.766], [2.168, 6.504, 0.766], [2.168, 2.168, 0.766], [6.504, 6.504, 0.766], [6.504, 2.168, 0.766], [2.168, 8.672, 2.3], [2.168, 4.336, 2.3], [6.504, 8.672, 2.3], [6.504, 4.336, 2.3], [4.336, 4.336, 3.833], [4.336, 0.0, 3.833], [0.0, 4.336, 3.833], [0.0, 0.0, 3.833], [4.336, 6.504, 5.366], [4.336, 2.168, 5.366], [0.0, 6.504, 5.366], [0.0, 2.168, 5.366], [6.495, 2.168, 6.961], [6.496, 6.504, 6.96], [2.17, 2.168, 6.856], [2.169, 6.504, 6.855], [2.225, 4.336, 8.356], [2.226, -0.001, 8.356], [6.416, 8.671, 8.554], [6.416, 4.336, 8.554], [0.066, 4.335, 9.868], [0.066, 8.672, 9.868], [4.203, 4.334, 10.163], [4.204, 8.672, 10.163], [0.435, 6.503, 11.425], [0.432, 2.167, 11.422], [3.851, 6.504, 11.562], [3.848, 2.167, 11.561], [6.387, 8.671, 12.936], [6.387, 4.335, 12.937], [3.475, 8.67, 13.465], [3.475, 4.336, 13.464], [2.064, 2.167, 13.561], [2.064, 6.503, 13.571], [0.631, 4.335, 13.598], [0.631, 8.672, 13.598], [7.858, 6.503, 13.827], [7.86, 2.167, 13.825], [4.947, 6.503, 13.885], [4.945, 2.167, 13.881], [4.973, 4.336, 15.644], [4.973, 8.67, 15.644], [7.813, 4.336, 15.649], [7.813, 8.67, 15.649], [2.088, 8.671, 15.633], [2.088, 4.334, 15.633], [0.598, 6.502, 16.261], [0.598, 2.166, 16.261], [3.533, 6.502, 16.287], [3.532, 2.166, 16.286], [6.408, 6.503, 16.304], [6.411, 2.166, 16.298], [0.606, 4.332, 17.931], [0.606, 8.673, 17.931], [6.397, 4.332, 17.955], [6.397, 8.673, 17.955], [3.529, 4.333, 17.935], [3.529, 8.672, 17.935], [2.065, 2.167, 18.64], [2.069, 6.503, 18.635], [7.85, 2.167, 18.652], [7.848, 6.503, 18.646], [4.954, 2.167, 18.659], [4.954, 6.503, 18.658], [2.07, 4.328, 20.354], [2.07, 8.678, 20.354], [7.843, 4.328, 20.36], [7.843, 8.677, 20.36], [4.955, 4.331, 20.368], [4.954, 8.674, 20.368], [0.621, 2.167, 21.095], [0.62, 6.503, 21.058], [6.401, 2.167, 21.106], [6.394, 6.503, 21.074], [3.51, 2.167, 21.103], [3.517, 6.503, 21.072]]}}], "notes_on_the_results": {"notes": ["the search could add or remove atoms at the chemical potentials given, as if from a reservoir, and the interface energy includes what that gained; had the two crystals been their only source, with pure elements left over, the same cells would give 1.25 J/m², or less if those elements reacted in turn", "the calculated gap is 0.2 to 0.4 eV narrower than the measured one"]}, "run_times": ["structure search with the learned potential PET-MAD (132 atoms): 627 s on 16 vCPUs (Intel Xeon).", "r²SCAN relaxation in our DFT code (132 atoms): 218 s on 16 vCPUs (AMD EPYC).", "r²SCAN single point in our DFT code (132 atoms): 312 s on 60 vCPUs (AMD EPYC)."]}